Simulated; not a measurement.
{"formula": "Ba7SrPd3", "space_group": "Cm", "property": "one free layer's structure and bands, and the energy to peel it off the crystal", "method": {"name": "r²SCAN+rVV10", "program": "dft", "known_error": "In our tests its exfoliation energies lay within the wide scatter of measurements for three crystals and 35% under the one measurement for a fourth, and of gapless layers only graphene has been compared, whose work function it put 0.3 eV too low."}, "notes": ["The layer is polar, so its work functions are for its lower face and then its upper one, by the heights in its structure.", "The layer's values leave out spin–orbit coupling.", "The layer was relaxed with about 14 Å of vacuum between its images, keeping its symmetry, and wasn't tested for distortions or unstable vibrations. Its cell is converged to about 0.3% by its stress, with any steps made between relaxations in fixed cells.", "The space group and the ground state are the bulk crystal's, as are the sizes of the errors in the later notes, though their warnings about the method hold for the layer too."], "caution": "Some of these results are doubtful; see the notes after them.", "structure": {"free_layer": {"layer_group_in_its_standard_setting": "p3m1", "cell": {"a": 9.155, "b": 9.155, "gamma": 120.0}, "columns": ["element", "x", "y", "height_Å"], "atoms": [["Ba", 0.3333, 0.6667, -1.708], ["Ba", 0.3441, 0.1721, -1.691], ["Ba", 0.8279, 0.1721, -1.691], ["Ba", 0.8279, 0.6559, -1.691], ["Ba", 0.172, 0.3439, 1.708], ["Ba", 0.172, 0.828, 1.708], ["Ba", 0.6561, 0.828, 1.708], ["Sr", 0.6667, 0.3333, 1.558], ["Pd", 0.0006, 0.5003, 0.004], ["Pd", 0.4997, 0.5003, 0.004], ["Pd", 0.4997, 0.9994, 0.004]], "relaxed_in": "r²SCAN+rVV10"}, "bulk_crystal": {"cell": {"a": 14.95, "b": 9.043, "c": 10.782, "beta": 133.63}, "sites": [["Ba", "2a", 0, 0, 0], ["Ba", "2a", 0.0715, 0, 0.6712], ["Ba", "2a", 0.5012, 0, 0.994], ["Ba", "4b", 0.253, 0.2445, 0.5054], ["Ba", "4b", 0.3178, 0.2429, 0.1626], ["Sr", "2a", 0.5618, 0, 0.6641], ["Pd", "2a", 0.2848, 0, 0.334], ["Pd", "4b", 0.0355, 0.2501, 0.8324]], "relaxed_in": "r²SCAN+rVV10", "starting_structure": "a calculated one from the Alexandria database"}}, "values": {"exfoliation_energy_meV_per_Å2": 35.5, "exfoliation_energy_meV_per_atom": 228, "exfoliation_energy_from_a_better_stacking_meV_per_Å2": 36.0, "layer_band_gap_eV": 0.0, "layer_states_at_fermi_level_per_eV_per_atom": 0.85, "layer_work_function_eV": [2.42, 2.46], "layer_step_in_vacuum_level_eV": 0.04, "layer_magnetic_order": "none", "layer_thickness_between_outermost_nuclei_Å": 3.42, "layer_strain_when_freed_percent": {"least": 1.3, "greatest": 1.5}, "layer_spacing_in_the_crystal_Å": 7.48, "shortest_contact_between_layers_Å": 4.71}, "ground_state": {"method": "r²SCAN+rVV10", "program": "dft", "energy_above_hull_meV_per_atom": 8, "magnetic_order": "none"}, "notes_on_the_results": {"notes": ["Those differ slightly, which adds to the error of any difference between the runs, and can by itself fail a check.", "By an estimate from runs of rigid layers, the crystal would gain 0.6 meV/Å² by sliding its layers to another stacking.", "The shortest contact between the crystal's layers is Ba–Ba, which may be partly a chemical bond, unlike those in the van der Waals crystals of our tests."]}, "run_times": {"this_property": ["r²SCAN+rVV10 single point, 9 runs (11 atoms, 324 k-points): 43 to 64 s each on 16 vCPUs (AMD EPYC), summing to 8.4 min.", "r²SCAN+rVV10 single point, 3 runs (11 atoms, 36 k-points, cell with vacuum): from 51 s to 13 min (spin-polarised) on 16 vCPUs (AMD EPYC), summing to 22 min.", "r²SCAN+rVV10 single point (11 atoms, 36 k-points, cell with vacuum): 1.8 min on 4 vCPUs (AMD EPYC).", "r²SCAN+rVV10 relaxation in a fixed cell, 4 runs (11 atoms, 36 k-points, cell with vacuum): from 1.8 min (3 steps) to 2.2 min (4 steps) on 16 vCPUs (AMD EPYC), summing to 8.2 min.", "r²SCAN+rVV10 single point with band energies (11 atoms, 36 k-points, bands at 46 k-points, cell with vacuum): 74 s on 16 vCPUs (AMD EPYC).", "Together these used 11 vCPU-hours."]}}